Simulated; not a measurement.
{"formula": "SnWO4", "space_group": "P2_13", "property": "Bader charges", "method": {"name": "r²SCAN, with Bader's analysis of the density", "program": "our DFT code", "known_error": "In our tests on over 100 crystals, our DFT code's and VASP's mean charges of an element differed by 0.01 e in the median, and by about 0.3 e at most, in perchlorates, where our DFT code's match a calculation with all the electrons."}, "notes": ["Sites are numbered by element in the order of the structure's list, and are given only where an element's atoms differ by 0.05 e or more.", "A Bader charge is not an oxidation state: in a salt it's usually smaller, and in an alloy it also counts how the atoms share the space.", "Our own script averages the atoms' charges, and gives any maximum of the density on a bond between two like atoms of a non-metal or metalloid to those atoms.", "The values leave out spin–orbit coupling.", "The remaining notes are on the crystal's structure and ground state.", "A real form can lie above another if it is made at high pressure or temperature. DFT can also misrank two forms, as r²SCAN puts rutile above anatase, and hcp Co above bcc.", "In a wide-gap oxide of Ti, V, Nb, Ta, Mo or W, the gap in r²SCAN is typically 0 to 15% below the measured edge of absorption, by our tests.", "With spin–orbit coupling a gap in r²SCAN is usually too narrow, so it needn't be nearer the real one than the gap without."], "structure": {"cell": {"a": 7.361}, "sites": [["Sn", "4a", 0.3374, 0.3374, 0.3374], ["W", "4a", 0.6637, 0.6637, 0.6637], ["O", "4a", 0.8017, 0.8017, 0.8017], ["O", "12b", 0.0495, 0.3648, 0.2754]], "relaxed_in": "r²SCAN", "starting_structure": "a calculated one from the Open Quantum Materials Database"}, "values": {"mean_charges_e": {"Sn": 1.57, "W": 2.95, "O": -1.13}, "charges_of_unlike_sites_e": {"O1": -1.08, "O2": -1.15}, "mean_basin_volumes_Å3": {"Sn": 21.7, "W": 11.6, "O": 16.6}}, "ground_state": {"method": "r²SCAN", "program": "our DFT code", "energy_above_hull_meV_per_atom": 28, "magnetic_order": "none"}, "notes_on_the_results": {"notes": ["The remaining notes are on the crystal's structure and ground state.", "Another structure of this formula, a measured one (COD 9007595) in space group Pnna, lies 26 meV per atom below the crystal."]}, "run_times": {"this_property": ["Our DFT code, r²SCAN single point with Bader charges (24 atoms, 5×5×5 k-mesh): 20 s on 4 vCPUs (AMD EPYC)."]}}